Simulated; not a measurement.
{"formula": "Fe15Ir", "space_group": "Pm-3m", "property": "electric field gradients and quadrupole couplings", "method": {"name": "r²SCAN", "program": "dft", "known_error": "In our tests on 74 crystals, none a known magnet or with a U, 83 quadrupole couplings lay typically 10% from the measured ones, but small ones can be far off, and in four salts with nearly degenerate d orbitals Fe's Mössbauer splittings were mostly 1.6 to 3 times too large."}, "notes": ["The gradients are for atoms at rest. Vzz is the tensor's principal value of largest size. A site's number counts its element's sites in the structure's order.", "Spin–orbit coupling is left out, which can move the gradients at and beside Ir. In our tests it moved some heavy elements' by next to nothing, and Bi's in Bi₂Se₃ by over half.", "The gradients are those of the magnetic state, whose order, uneven filling of the orbitals or slight distortion can give a site a gradient or an asymmetry that the structure's symmetry forbids. Where it makes a site's atoms differ, the largest is given.", "The remaining notes are on the crystal's structure and ground state.", "r²SCAN can give a metal moments that are too large, or that the real one lacks, and can choose the wrong order."], "caution": "Some of these results are doubtful; see the notes after them.", "values": {"sites": {"Fe1": {"Vzz_1e21_V_per_m2": 0.0}, "Fe2": {"Vzz_1e21_V_per_m2": 0.94, "asymmetry": 0.0, "Vzz_axis": "along ⟨100⟩"}, "Fe3": {"Vzz_1e21_V_per_m2": -0.11, "asymmetry": 0.0, "Vzz_axis": "along ⟨100⟩"}, "Fe4": {"Vzz_1e21_V_per_m2": -0.19, "asymmetry": 0.0, "Vzz_axis": "along ⟨111⟩ (along its bonds to Fe and Ir)"}, "Ir": {"Vzz_1e21_V_per_m2": 0.0}}}, "structure": {"cell": {"a": 5.762}, "sites": [["Fe", "1a", 0, 0, 0], ["Fe", "3c", 0, 0.5, 0.5], ["Fe", "3d", 0.5, 0, 0], ["Fe", "8g", 0.2468, 0.2468, 0.2468], ["Ir", "1b", 0.5, 0.5, 0.5]], "relaxed_in": "r²SCAN", "starting_structure": "a calculated one, made by putting other elements into a structure from the Materials Project or the Crystallography Open Database and relaxing it with the learned potential PET-OMat"}, "ground_state": {"method": "r²SCAN", "program": "dft", "energy_above_hull_meV_per_atom": 0, "magnetic_order": "ferromagnetic"}, "notes_on_the_results": {"notes": ["At Fe3, a coarser mesh of k-points changes the gradient by 14%.", "At Fe4, a coarser mesh of k-points changes the gradient by 23%.", "By Löwdin's projections, Fe2's d orbitals hold 6.76 electrons, and dxy + dx²−y² − (dxz + dyz)/2 − dz² is +0.03, with z along the axis of Vzz; Fe3's d orbitals hold 6.77 electrons, and dxy + dx²−y² − (dxz + dyz)/2 − dz² is 0.00, with z along the axis of Vzz; Fe4's d orbitals hold 6.73 electrons, and dxy + dx²−y² − (dxz + dyz)/2 − dz² is +0.06, with z along the axis of Vzz. These counts move charge from anions to cations, so they compare only between sites with like neighbours, and to about 0.03 electron. A positive imbalance makes Vzz more positive, but uneven p orbitals, which aren't counted, often outweigh it."]}, "run_times": {"this_property": ["r²SCAN single point with electric field gradients, 2 runs (16 atoms, spin-polarised): 24 s (500 k-points) and 45 s (11×11×11 k-mesh) on 16 vCPUs (AMD EPYC).", "r²SCAN single point (16 atoms, 1,024 k-points, spin-polarised): 42 s on 16 vCPUs (AMD EPYC).", "Together these used 30 vCPU-minutes."]}}